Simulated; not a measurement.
{"molecule": "Co(CO)3", "what": "How tricarbonylcobalt ionises, takes up an electron and breaks into ions, in the gas", "formula": "C3CoO3", "ligands": {"CO": "carbonyl"}, "about": "Each species is calculated as one molecule in vacuum, in its lowest form found. Molecules are chosen to fill series, and some have never been made.", "series": ["The ions of M(CO)3, in the gas", "The ions of Co(CO)ₙ, in the gas", "Ions by the loss of CO from M(CO)3, in the gas", "Ions by the loss of CO from Co(CO)ₙ, in the gas"], "method": {"program": "PySCF 2.15.1, with density fitting. Our own code converges most of its orbitals, by direct minimisation, moves the atoms, and does some of its sums in a faster order.", "structures": "Relaxed in ωB97X-D3(BJ) and def2-TZVP (def2-SVP on C and H past 12 atoms), with core potentials beyond Kr, and with diffuse s and p functions for an anion. Differences of its forces gave the harmonic vibrations. Hirshfeld's charges and spins rest on spherical, spin-restricted Hartree–Fock atoms in their ground configurations, with fractional fillings.", "search": "A neutral's shapes, conformers and spins were searched with the learned potential OrbMol-v2, and then with DFT. Each ion was relaxed in its likely spins, first in def2-SVP, from the neutral's structure, from forms that the potential proposed and, with up to 8 atoms, from stretched and bent ones. It's the lowest form that any start reached, even if its bonds changed. Other isomers weren't searched for, and may lie lower.", "energies": "Differences of single points on those structures, with all electrons and scalar relativity (X2C), in x2c-TZVPPall with diffuse s, p and d functions (on H, x2c-TZVPall with a diffuse s). Each electronic state is the lowest found in ωB97X-D3(BJ), and the other methods start from it. Open shells are unrestricted, and so is a singlet where that was found to lower it. The main method is ωB97M-V, whose VV10 term is added after convergence, and B2GP-PLYP is a double hybrid. Each species has the spin that is lowest in ωB97M-V, unless all three other functionals put another lower. PBE0, and r²SCAN more so, tend to spread a hole or an extra electron too widely, which makes such ions too stable. An anion counts only if it holds its electron, in ωB97M-V and at its own structure, since the energy of one that doesn't depends on the basis.", "CCSD(T)": "On BHandHLYP's determinant of the same state, in x2c-QZVPPall with diffuse s to f functions (on H, x2c-TZVPPall with diffuse s and p). The empty orbitals are cut to the natural ones with fillings over about 10⁻⁴, and MP2 adds the rest. The valence is correlated, with the outer core of groups 1 to 12 and the filled d shell of groups 13 and 14. It isn't extrapolated to a complete basis.", "shared_terms": "Every method's value includes the same spin–orbit shift, from two-component X2C with Boettger's screening, in a split-valence basis, with 30% exact and 70% non-collinear Slater exchange, whose spin part is scaled where a transition metal's spin would otherwise change. In tests that scaling itself lowered a state by up to 0.14 eV (2% of an ionisation energy), and which states had it isn't recorded. The shift can also miss much of a degenerate level's lowering, which matters most in small radicals of heavy metals. Adiabatic values and thresholds are for 0 K, with the same unscaled zero-point energies. Vertical ones have none. An affinity is positive where the anion lies below the neutral.", "neutrals_whose_search_was_refined_in_PBE0-D3(BJ)_in_dft": ["Co(CO)3", "Co(CO)2", "CO"]}, "checks_against_measurements": ["On 24 measured vertical ionisation energies of transition metals' compounds (d⁰ and d¹⁰ halides and oxides, metallocenes and two carbonyls), ωB97M-V is off by a mean of 0.22 eV (2.3%), which passes the limit of 5% that was set beforehand, as do its trends. Its mean signed error is -0.7%, and its largest is 0.64 eV. Its differences between related molecules are 32% off, and 27 of the 30 that are clearly not zero have the right sign. The other methods' mean errors are PBE0-D3(BJ) 3.5% on 24, r²SCAN-D4 4.2% on 24, B2GP-PLYP-D3(BJ) 4.2% on 24, CCSD(T) 1.6% on 16.", "On 23 measured adiabatic ionisation energies of transition metals' compounds (small oxides, carbonyls, Cp compounds and three monofluorides), ωB97M-V is off by a mean of 0.22 eV (2.9%), which passes the limit of 5% that was set beforehand, as do its trends. Its mean signed error is -1.8%, and its largest is 0.68 eV. Its differences between related molecules are 16% off, and 37 of the 38 that are clearly not zero have the right sign. The other methods' mean errors are PBE0-D3(BJ) 2.4% on 23, r²SCAN-D4 2.7% on 23, B2GP-PLYP-D3(BJ) 7.1% on 23, CCSD(T) 1.7% on 14.", "On 36 measured adiabatic electron affinities of transition metals' compounds (mostly oxides and carbonyls, with only two halides), ωB97M-V is off by a mean of 0.20 eV (9.8%), which passes the limit of 12% that was set beforehand, as do its trends. It had no case like this one, so this counts as unchecked.", "On 14 measured vertical detachment energies (two thirds of them of metal halides' closed-shell anions), ωB97M-V is off by a mean of 0.13 eV (2.7%), but that is too few to judge. It gave no value for 1 more. Its mean signed error is -2.0%, and its largest is 0.22 eV. Its differences between related molecules are 17% off, and 5 of the 5 that are clearly not zero have the right sign. The other methods' mean errors are PBE0-D3(BJ) 11.1% on 14, r²SCAN-D4 15.0% on 14, B2GP-PLYP-D3(BJ) 5.4% on 14, CCSD(T) 1.2% on 14.", "On 16 measured thresholds of dissociative ionisation (of halomethanes, three hydrides and three carbonyls), ωB97M-V is off by a mean of 0.25 eV (2.1%), which passes the limit of 3% that was set beforehand, as do its trends. It had no case like this one, so this counts as unchecked.", "Vertical affinities and the other thresholds have no check of their own."], "check_of_the_search": "120 of these molecules, of up to 25 atoms, were drawn at random and calculated again from other starts, with twice the search. Of 63 main-group ones, 59 kept their ionisation energies and adiabatic affinity within 0.05 eV (about 0.5% of an ionisation energy), and in 1 a value changed by over 0.2 eV or only one search found the ion. Of 57 with a transition metal, 54 kept their ionisation energies and adiabatic affinity within 0.05 eV (about 0.5% of an ionisation energy), and in none a value changed by over 0.2 eV or only one search found the ion.", "check_in_a_second_code": "Psi4 1.11 repeated ωB97M-V's single points for 56 small molecules drawn at random, from its own first guess and with no search for the electronic state. Of 99 adiabatic ionisation energies and affinities, 88 agree within 0.02 eV (about 0.2% of an ionisation energy, or 1% of an affinity), and 9 differ by over 0.1 eV. In 8 of those Psi4's total energies are the higher, as they would be if it stopped in a higher state. The median difference is 0.3 meV. ", "doubts": ["Some of these results are doubtful; see the notes after them."], "ionisation": {"vertical_ionisation_energy": {"eV": {"ωB97M-V": 7.68, "PBE0-D3(BJ)": 7.93, "r²SCAN-D4": 8.31, "B2GP-PLYP-D3(BJ)": 7.62, "CCSD(T)": 7.94}, "agreement": "They agree on its sign, and span 0.69 eV (9% of ωB97M-V's).", "of_which_eV": {"spin–orbit": -0.01}}, "adiabatic_ionisation_energy": {"eV": {"ωB97M-V": 6.86, "PBE0-D3(BJ)": 7.21, "r²SCAN-D4": 7.81, "B2GP-PLYP-D3(BJ)": 6.99, "CCSD(T)": 7.3}, "agreement": "They agree on its sign, and span 0.95 eV (14% of ωB97M-V's).", "of_which_eV": {"zero-point": -0.02, "spin–orbit": 0.0}}, "the_ion's_relaxation_from_the_neutral's_structure_in_ωB97M-V_eV": -0.8, "the_orbital_that_is_emptied_in_ωB97M-V": {"percent_on": {"Co 3d": 60, "C 2p": 20, "O 2p": 13}, "rms_radius_Å": 1.5, "without_that_electron_it_is_a": "triplet"}}, "attachment": {"vertical_electron_affinity": {"eV": {"ωB97M-V": 0.94, "PBE0-D3(BJ)": 1.13, "r²SCAN-D4": 1.64, "B2GP-PLYP-D3(BJ)": 4.65, "CCSD(T)": 1.8}, "agreement": "They agree on its sign, and span 3.71 eV (395% of ωB97M-V's).", "of_which_eV": {"spin–orbit": 0.0}}, "adiabatic_electron_affinity": {"eV": {"ωB97M-V": 1.27, "PBE0-D3(BJ)": 1.53, "r²SCAN-D4": 2.11, "B2GP-PLYP-D3(BJ)": 4.98, "CCSD(T)": 2.22}, "agreement": "They agree on its sign, and span 3.71 eV (292% of ωB97M-V's).", "of_which_eV": {"zero-point": 0.0, "spin–orbit": 0.0}}, "anion's_vertical_detachment_energy": {"eV": {"ωB97M-V": 1.77, "PBE0-D3(BJ)": 1.95, "r²SCAN-D4": 2.43, "B2GP-PLYP-D3(BJ)": 4.95, "CCSD(T)": 2.51}, "agreement": "They agree on its sign, and span 3.18 eV (180% of ωB97M-V's).", "of_which_eV": {"spin–orbit": 0.0}}, "the_ion's_relaxation_from_the_neutral's_structure_in_ωB97M-V_eV": -0.33, "the_extra_electron's_orbital_in_the_relaxed_anion_in_ωB97M-V": {"percent_on": {"Co 3d": 84, "Co 4s": 8}, "rms_radius_Å": 1.1, "without_that_electron_it_is_a": "doublet"}}, "breaking": {"a_threshold_is": "The least energy that an electron has to bring, for two parts at rest in their lowest forms. An ion can appear later than that, since no barrier or rate of breaking is calculated, and attachment happens only at the molecule's resonances, which aren't calculated either. A negative threshold means that the step gives out energy. To break a bond into neutrals or an ion pair, an electron usually has to excite the molecule first, which can take several eV more than the energy given. Only the breaks that are listed were calculated, and another, such as one within a ligand or the loss of H2 or HX, may need less.", "breaks": [{"parts": [{"species": "Co(CO)2", "name": "dicarbonylcobalt", "spins": {"Co(CO)2": "doublet", "Co(CO)2⁺": "triplet", "Co(CO)2⁻": "singlet"}, "in_ωB97M-V_eV": {"adiabatic ionisation energy": 6.65, "adiabatic electron affinity": 0.69}}, {"species": "CO", "name": "carbon monoxide", "spins": {"CO": "singlet", "CO⁺": "doublet"}, "in_ωB97M-V_eV": {"adiabatic ionisation energy": 14.21}, "notes": ["No form of CO⁻ was found that holds its electron and lies less than 1 eV above CO, in ωB97X-D3(BJ) and without zero-point energy."]}], "thresholds": [{"bond dissociation energy at 0 K": "Co(CO)3 → Co(CO)2 + CO", "eV": {"ωB97M-V": 1.14, "PBE0-D3(BJ)": 1.42, "r²SCAN-D4": 1.74, "B2GP-PLYP-D3(BJ)": 0.31, "CCSD(T)": 1.23}, "agreement": "They agree on its sign, and span 1.43 eV (125% of ωB97M-V's).", "of_which_eV": {"zero-point": -0.09, "spin–orbit": -0.01}}, {"dissociative ionisation": "e⁻ + Co(CO)3 → Co(CO)2⁺ + CO + 2 e⁻", "eV": {"ωB97M-V": 7.79, "PBE0-D3(BJ)": 8.28, "r²SCAN-D4": 9.08, "B2GP-PLYP-D3(BJ)": 8.06, "CCSD(T)": 8.38}, "agreement": "They agree on its sign, and span 1.29 eV (17% of ωB97M-V's).", "of_which_eV": {"zero-point": -0.08, "spin–orbit": -0.01}, "dissociation_energy_of_Co(CO)3⁺_into_these_in_ωB97M-V_eV": 0.93}, {"dissociative ionisation": "e⁻ + Co(CO)3 → Co(CO)2 + CO⁺ + 2 e⁻", "eV": {"ωB97M-V": 15.35, "PBE0-D3(BJ)": 15.4, "r²SCAN-D4": 15.58, "B2GP-PLYP-D3(BJ)": 14.34, "CCSD(T)": 15.23}, "agreement": "They agree on its sign, and span 1.24 eV (8% of ωB97M-V's).", "of_which_eV": {"zero-point": -0.09, "spin–orbit": -0.01}, "dissociation_energy_of_Co(CO)3⁺_into_these_in_ωB97M-V_eV": 8.49}, {"dissociative attachment": "e⁻ + Co(CO)3 → Co(CO)2⁻ + CO", "eV": {"ωB97M-V": 0.45, "PBE0-D3(BJ)": 0.55, "r²SCAN-D4": 0.71, "B2GP-PLYP-D3(BJ)": 0.77, "CCSD(T)": 0.61}, "agreement": "They agree on its sign, and span 0.32 eV (71% of ωB97M-V's).", "of_which_eV": {"zero-point": -0.11, "spin–orbit": -0.01}, "dissociation_energy_of_Co(CO)3⁻_into_these_in_ωB97M-V_eV": 1.72}, {"ion pair": "e⁻ + Co(CO)3 → Co(CO)2⁻ + CO⁺ + e⁻", "eV": {"ωB97M-V": 14.66, "PBE0-D3(BJ)": 14.52, "r²SCAN-D4": 14.54, "B2GP-PLYP-D3(BJ)": 14.8, "CCSD(T)": 14.6}, "agreement": "They agree on its sign, and span 0.28 eV (2% of ωB97M-V's).", "of_which_eV": {"zero-point": -0.1, "spin–orbit": -0.01}}]}], "notes": ["In ωB97M-V the lowest dissociative ionisation here is e⁻ + Co(CO)3 → Co(CO)2⁺ + CO + 2 e⁻, at 7.79 eV. It's the lowest in the other methods too."]}, "structures": [{"species": "Co(CO)3", "spin": "doublet", "⟨S²⟩_in_ωB97M-V": 0.81, "in_ωB97X-D3(BJ)": {"parts": [{"part": "Co", "count": 1, "Hirshfeld_charge_e": 0.08, "Hirshfeld_spin": 1.19}, {"part": "CO", "count": 3, "distances_Å": {"Co–C": 1.828}, "Hirshfeld_charge_e": -0.03, "Hirshfeld_spin": -0.06}], "angles_degrees": {"C–Co–C": [120]}, "zero_point_energy_eV": 0.644, "harmonic_wavenumbers_cm⁻¹": "61 64 81 282 283 342 409 464 464 477 514 514 2115 2115 2203", "atoms_Å": "Co 0.000 0.000 0.000; C 0.837 -1.068 -1.226; O 1.358 -1.733 -1.987; C 0.046 1.818 -0.187; O 0.076 2.949 -0.302; C -0.878 -0.754 1.415; O -1.422 -1.225 2.296"}}, {"species": "Co(CO)3⁺", "spin": "triplet", "⟨S²⟩_in_ωB97M-V": 2.02, "spins_relaxed": ["singlet", "triplet"], "starts_relaxed": {"by the learned potential": 20, "by DFT": 12}, "in_ωB97X-D3(BJ)": {"parts": [{"part": "Co", "count": 1, "Hirshfeld_charge_e": 0.35, "Hirshfeld_spin": 1.94}, {"part": "CO", "count": 2, "distances_Å": {"Co–C": 1.98}, "Hirshfeld_charge_e": 0.23, "Hirshfeld_spin": 0.03}, {"part": "CO", "count": 1, "distances_Å": {"Co–C": 1.985}, "Hirshfeld_charge_e": 0.2, "Hirshfeld_spin": 0.01}], "angles_degrees": {"C–Co–C": [102, 155]}, "zero_point_energy_eV": 0.62, "harmonic_wavenumbers_cm⁻¹": "68 70 72 258 270 276 284 300 325 377 396 401 2290 2293 2325", "atoms_Å": "Co 0.000 0.000 0.000; C 0.654 -1.583 -0.993; O 1.017 -2.485 -1.544; C -0.261 1.936 0.326; O -0.415 3.025 0.521; C -0.919 -0.824 1.555; O -1.437 -1.290 2.430"}}, {"species": "Co(CO)3⁻", "spin": "singlet", "spins_relaxed": ["singlet", "triplet"], "electronic_energies_of_other_low_spins_over_this_one_eV": {"triplet": {"ωB97M-V": 0.32, "PBE0-D3(BJ)": 0.23, "r²SCAN-D4": 0.54, "B2GP-PLYP-D3(BJ)": 3.67}}, "starts_relaxed": {"by the learned potential": 32, "by DFT": 12}, "in_ωB97X-D3(BJ)": {"parts": [{"part": "Co", "count": 1, "Hirshfeld_charge_e": -0.2}, {"part": "CO", "count": 3, "distances_Å": {"Co–C": 1.74}, "Hirshfeld_charge_e": -0.27}], "angles_degrees": {"C–Co–C": [117]}, "zero_point_energy_eV": 0.643, "harmonic_wavenumbers_cm⁻¹": "46 64 65 318 319 368 479 495 553 554 604 605 1928 1928 2047", "atoms_Å": "Co 0.000 0.000 0.000; C 1.027 -0.983 -1.002; O 1.797 -1.622 -1.596; C 0.305 1.713 0.002; O 0.602 2.836 0.065; C -0.589 -0.708 1.476; O -0.878 -1.169 2.505"}}], "notes_on_the_results": {"doubts": ["ωB97M-V is 0.95 eV from CCSD(T) for the adiabatic electron affinity (and over 0.35 eV for the adiabatic ionisation energy, the anion's vertical detachment energy, the vertical electron affinity and 1 threshold), so the main value is unsure.", "CCSD(T) is unsure, since its triples move it by 1.12 eV for the adiabatic electron affinity (and over 0.6 eV for the adiabatic ionisation energy, the anion's vertical detachment energy, the vertical electron affinity and 1 threshold).", "The double hybrid lies 3.00 eV outside the other functionals' range for the vertical electron affinity (and over 0.6 eV for the anion's vertical detachment energy, the adiabatic electron affinity and 2 thresholds). Either side may be wrong, as where one determinant describes a species badly.", "In the reference determinant of CCSD(T), Co(CO)3 is a mixture of spins (⟨S²⟩ is 1.08, against 0.75 for a pure doublet), which makes CCSD(T) and B2GP-PLYP-D3(BJ) less sure.", "In the reference determinant of B2GP-PLYP-D3(BJ), Co(CO)2 is a mixture of spins (⟨S²⟩ is 0.92, against 0.75 for a pure doublet), which makes B2GP-PLYP-D3(BJ) less sure.", "The methods disagree on the spin of Co(CO)2⁻: the triplet is lower in B2GP-PLYP-D3(BJ), by up to 0.11 eV. The relaxed Co(CO)2⁻ is taken as the singlet in every method.", "In ωB97M-V, Co(CO)2⁻ is a mixture of spins (⟨S²⟩ is 1.20, against 0.00 for a pure singlet), and no energy is corrected for that.", "In the reference determinant of CCSD(T), Co(CO)3 at the anion's structure is a mixture of spins (⟨S²⟩ is 0.93, against 0.75 for a pure doublet), which makes CCSD(T) and B2GP-PLYP-D3(BJ) less sure."]}, "run_times": ["ωB97X-D3(BJ) relaxations of a neutral species, with its vibrations, and its single points in four functionals and with spin–orbit coupling, and its ions at that structure, its Hartree–Fock orbitals and its dipole in small fields, in PySCF (7 atoms): 992 s on 8 vCPUs (AMD EPYC).", "CCSD(T) in a quadruple-zeta basis, in PySCF, 6 runs (7 atoms): 573 to 2,765 s each on 32 vCPUs (AMD EPYC, Intel Xeon).", "search over the ions' shapes, conformers and spins, with the learned potential OrbMol-v2, 2 runs (5 to 7 atoms): 20 to 33 s each on 4 vCPUs (AMD EPYC, Intel Xeon).", "ωB97X-D3(BJ) relaxations of a cation, with its vibrations, and its single points in four functionals and with spin–orbit coupling, in PySCF (7 atoms): 854 s on 8 vCPUs (AMD EPYC).", "ωB97X-D3(BJ) relaxations of an anion, with its vibrations, and its single points in four functionals and with spin–orbit coupling, in PySCF (7 atoms): 1,098 s on 8 vCPUs (AMD EPYC).", "ωB97X-D3(BJ) relaxations of a neutral species, with its vibrations, and its single points in four functionals and with spin–orbit coupling, and its ions at that structure, its Hartree–Fock orbitals and its dipole in small fields, in PySCF, 2 runs (2 to 5 atoms): 21 to 530 s each on 4 vCPUs (AMD EPYC).", "CCSD(T) in a quadruple-zeta basis, in PySCF, 6 runs (5 atoms): 399 to 913 s each on 16 vCPUs (AMD EPYC).", "ωB97X-D3(BJ) relaxations of a cation, with its vibrations, and its single points in four functionals and with spin–orbit coupling, in PySCF, 2 runs (2 to 5 atoms): 26 to 558 s each on 4 vCPUs (AMD EPYC).", "ωB97X-D3(BJ) relaxations of an anion, with its vibrations, and its single points in four functionals and with spin–orbit coupling, in PySCF (5 atoms): 952 s on 4 vCPUs (AMD EPYC).", "CCSD(T) in a quadruple-zeta basis, in PySCF, 2 runs (2 atoms): 7 to 11 s each on 4 vCPUs (AMD EPYC).", "ωB97X-D3(BJ) relaxations of an anion, in PySCF (2 atoms): 14 s on 4 vCPUs (AMD EPYC)."]}